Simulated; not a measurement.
{"formula": "Cr7C3", "space_group": "Pnma", "property": "relaxed structure and ground state", "method": {"name": "OFR2", "program": "VASP 6.6.1", "in_general": "The crystal is relaxed with density functional theory in VASP, a plane-wave PAW code, using OFR2, a meta-GGA functional that takes the density's Laplacian in place of the orbitals' kinetic energy, with spin. DFT starts from a learned potential's guess (PET-MAD or PET-OMat) where that lies near the starting structure, and from the starting structure too where the guess goes far. A few collinear magnetic orders are tried wherever a moment survives, and the relaxation keeps the starting symmetry unless such an order lowers it. All this is at 0 K, for perfectly ordered crystals, without zero-point energy, spin–orbit coupling, a Hubbard U or long-range dispersion forces. VASP gives the energies, forces and stresses, and our own optimiser moves the atoms and the cell, with the stress corrected for the finite cutoff. In our tests 14 of 17 magnets with up to four atoms gave a result, for 4 to 38 core-hours each, and most larger ones hadn't after three hours on 16 CPUs. Its stress missed its energy's slope by enough to move the volumes of elemental H, Mn and Fe by 4 to 5%, and its forces on Zr were noisy by up to 0.08 eV/Å. Two elements that it doesn't take here converged in it to energies that seem too low by over 0.1 eV per atom, and a compound could do the same.", "caveats": ["In our tests this functional took one or more elements, which it isn't run on, to energies that seem too low by over 0.1 eV per atom. A compound could do the same."]}, "structure": {"cell": {"a": 4.476, "b": 6.848, "c": 12.01}, "sites": [["Cr", "4c", 0.0555, 0.25, 0.1264], ["Cr", "4c", 0.2262, 0.25, 0.7066], ["Cr", "4c", 0.2459, 0.25, 0.9177], ["Cr", "8d", 0.0651, 0.0663, 0.3129], ["Cr", "8d", 0.2472, 0.066, 0.5246], ["C", "4c", 0.4631, 0.25, 0.0613], ["C", "8d", 0.0247, 0.035, 0.8408]], "relaxed_in": "OFR2", "starting_structure": "a measured one from the Crystallography Open Database", "before_relaxation": {"space_group": "Pnma", "cell": {"a": 4.526, "b": 7.01, "c": 12.142}, "sites": [["Cr", "4c", 0.057, 0.25, 0.126], ["Cr", "4c", 0.25, 0.25, 0.706], ["Cr", "4c", 0.261, 0.25, 0.916], ["Cr", "8d", 0.056, 0.064, 0.311], ["Cr", "8d", 0.25, 0.065, 0.521], ["C", "4c", 0.459, 0.25, 0.062], ["C", "8d", 0.028, 0.029, 0.842]]}}, "values": {"volume_Å3_per_atom": 9.2, "density_g_per_cm3": 7.22, "formation_energy_eV_per_atom": -0.106, "band_gap_eV": 0.0, "magnetic_order": "none"}, "measured": ["Measured at an unlisted temperature: a = 4.526 Å, b = 7.010 Å and c = 12.142 Å (Annales de Chimie (Paris) 5, 461, 1970; COD 1009019). The relaxed volume is 4.4% smaller. In the measured cell, the relaxed fractional coordinates put every atom within 0.11 Å of its measured place."], "notes_on_the_results": {"notes": ["Relaxed Cr₇C₃: space group Pnma, 40 atoms in the primitive cell, 9.20 Å³ per atom, 7.22 g/cm³", "Neighbours: Cr1 and Cr4 have 3 C at 1.99 to 2.02 Å and 11 Cr at 2.52 to 2.71 Å. Cr2 has 4 C (2 at 2.07 and 2 at 2.36 Å, the nearest two 91° apart) and 11 Cr at 2.47 to 2.76 Å. Cr3 has 3 C (1 at 1.98 and 2 at 2.00 Å) and 12 Cr at 2.52 to 2.76 Å. Cr5 has 4 C (2 at 2.05 to 2.07 and 2 at 2.40 to 2.53 Å, the nearest two 146° apart) and 11 Cr at 2.46 to 2.67 Å. C1 and C2 have 8 Cr (6 at 1.98 to 2.07 and 2 at 2.36 to 2.53 Å).", "Formation energy: −0.106 eV per atom, from antiferromagnetic bcc Cr (space group Im-3m) and graphite (space group P6_3/mmc).", "Magnetism: no moments. No lower state came from starting with parallel or opposed spins.", "Band gap (OFR2): none, so it is a metal. The density of states at the Fermi level, averaged over about 0.1 eV, is 0.76 per eV per atom."]}, "run_times": {"this_calculation": ["The learned potential PET-OMat, first guess at the structure, which DFT may not use (40 atoms): 16 s on 4 vCPUs (AMD EPYC).", "VASP, OFR2 single point, 24 runs: from 16 min (40 atoms, 12 k-points, spin-polarised, light settings) to 3.6 h (80 atoms, 36 k-points, spin-polarised, light settings) on 16 vCPUs, summing to 19 h.", "VASP, OFR2 single point (80 atoms, 40 k-points, spin-polarised, light settings): 2.2 h on 32 vCPUs (AMD EPYC).", "The learned potential PET-OMat, finite-difference Hessian to precondition DFT's relaxation (40 atoms): 11 s on 4 vCPUs (Intel Xeon).", "VASP, OFR2 relaxation (40 atoms, 60 k-points, 7 steps): 40 min on 32 vCPUs (AMD EPYC).", "VASP, OFR2 single point with band energies (40 atoms, 120 k-points, bands at 90 k-points): 57 min on 32 vCPUs (AMD EPYC).", "Together these used 428 vCPU-hours."]}}